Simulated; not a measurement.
{"formula": "Cs2LiScCl6", "space_group": "R-3m", "property": "orbital make-up of the electronic states", "method": {"name": "r²SCAN+rVV10, with Löwdin's projections of the states", "program": "our DFT code", "known_error": "In our tests on 61 crystals, our DFT code and VASP agreed within 0.05 eV on a centre and 1 point on a share nine times in ten, but another choice of orbitals often changes a share by 10 to 60% of itself, and typically moves a centre by 0.1 eV, or by 0.3 for an early metal's d and 0.7 for a metal's p."}, "notes": ["Our DFT code projects the states on free atoms' orbitals, made orthogonal by Löwdin's method, and our own script averages over energy, so counts and shares are approximate.", "A shell's centre is the mean energy of the middle 80% of its filled states, over all its element's atoms, and its marks are the means around their 10% and 90% points. Its count includes its share of the bonds, so a formally empty shell has one too.", "Energies are from the valence-band top, and states are counted down to −17 eV. A shell may have gaps between its marks, so its centre is a mean and needn't be a level. Weight in a distant band can pull a mark far out, and the centre too.", "The shares of the highest filled and the lowest empty state are means over any states that are degenerate with them. Those within 0.3 eV can differ, since a flatter band nearby can outweigh that state.", "The rest of the states lies in shells that aren't named, such as most elements' outer s, or in no orbital, as between the atoms. Most metals' empty p shells aren't projected on, so their neighbours' counts and shares take in part of that weight.", "The empty d shell of Cs isn't projected on, so the other atoms' shares take in part of that weight.", "The d shell of Sc is wide enough to take in part of the neighbours' states, so its weight in the filled states can be too high.", "These states are calculated without spin–orbit coupling, which would split Cs 5p.", "The remaining notes are on the crystal's structure and ground state.", "The gap of a halide in r²SCAN+rVV10 is typically 25 to 35% too narrow, by our tests."], "structure": {"cell": {"a": 7.224, "c": 35.647}, "sites": [["Cs", "6c", 0, 0, 0.1261], ["Cs", "6c", 0, 0, 0.2893], ["Li", "6c", 0, 0, 0.4109], ["Sc", "3a", 0, 0, 0], ["Sc", "3b", 0, 0, 0.5], ["Cl", "18h", 0.1588, 0.8412, 0.4583], ["Cl", "18h", 0.1627, 0.8373, 0.0401]], "relaxed_in": "r²SCAN+rVV10", "starting_structure": "a measured one from the Crystallography Open Database"}, "values": {"filled_shells": {"Cs 5p": {"electrons_per_atom": 6.0, "centre_eV": -5.75, "lower_mark_eV": -5.9, "upper_mark_eV": -5.3}, "Sc 3d": {"electrons_per_atom": 1.5, "centre_eV": null, "lower_mark_eV": null, "upper_mark_eV": -1.3}, "Cl 3p": {"electrons_per_atom": 5.6, "centre_eV": -1.24, "lower_mark_eV": -2.4, "upper_mark_eV": -0.3}}, "shares_within_0.3_eV_of_the_valence_band_top_percent": {"Cl 3p": 99, "the rest": 1}, "shares_within_0.3_eV_of_the_conduction_band_bottom_percent": {"Sc 3d": 86, "Cl 3p": 9, "the rest": 5}, "shares_of_the_highest_filled_state_percent": {"Cl 3p": 100}, "shares_of_the_lowest_empty_state_percent": {"Sc 3d": 86, "Cl 3p": 8, "the rest": 6}}, "ground_state": {"method": "r²SCAN+rVV10", "program": "our DFT code", "energy_above_hull_meV_per_atom": 0, "magnetic_order": "none"}, "notes_on_the_results": {"notes": ["Part of Sc 3d lies far down, among the s bands, which pull its lower mark down to −10.9 eV, and can pull its centre too, which comes out at −2.48 eV, so neither is given as a value.", "The highest energy at which Cs 5p holds most of the states is −5.59 eV, and the next band begins 2.30 eV above that."]}, "run_times": {"this_property": ["Our DFT code, r²SCAN+rVV10 single point with density of states (20 atoms, 4×4×4 k-mesh, 9×9×9 k-mesh for the density of states): 40 s on 16 vCPUs (AMD EPYC)."]}}